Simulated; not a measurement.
{"formula": "YPdAu", "space_group": "I4mm", "property": "optical response and colour of a metal", "method": {"name": "r²SCAN", "program": "dft", "known_error": "In our tests on 21 metals, its reflectance near 633 nm missed the measured one by 4 percentage points in the median, but by 19 to 28 in copper, TiN and AuAl₂, and in an earlier test by 38 in VN."}, "notes": ["The spectrum is that of independent particles, without local fields or spin–orbit coupling. The free electrons' damping isn't calculated, but taken as 0.1 eV. The transitions between bands are smeared by 0.1 eV, and their lifetimes, which would smooth peaks and dips, are left out.", "A reflectance is a flat surface's at normal incidence, and the colour is that of its mirror reflection in daylight. They and ε are means over polarisations. The film is free-standing and has that mean ε, and the sunlight is AM1.5G. The sphere is far smaller than the wavelength, and a value for a range is a mean over photon energy. The dip is the lowest clear local minimum from 390 to 750 nm, and its place is only rough.", "r²SCAN puts the filled d bands of Au too high, so any transitions from them begin too low, in a true metal by some tenths of an eV.", "The lowest plasmon is taken as the first energy at which ε₁ rises through zero with an ε₂ under 2, or under 5 if that zero is sharp. The strongest peak of energy loss can lie far higher. Over 8 eV ε₁ often grazes zero, so the plasmon can be many eV wide, and another zero could have counted. Its energy hasn't been tested against measurement."], "structure": {"cell": {"a": 3.66, "c": 8.965}, "sites": [["Y", "2a", 0, 0, 0], ["Pd", "2a", 0, 0, 0.3373], ["Au", "2a", 0, 0, 0.6686]], "relaxed_in": "r²SCAN", "starting_structure": "a calculated one from the Alexandria database"}, "values": {"unscreened_plasma_energy_of_free_electrons_eV": 4.21, "least_unscreened_plasma_energy_over_polarisations_eV": 4.01, "polarisation_of_plasmon_and_onset": "along c", "lowest_plasmon_eV": 11.48, "interband_onset_eV": null, "reflectance_percent": {"450 nm": 40, "550 nm": 34, "633 nm": 41, "650 nm": 44}, "permittivity_at_633_nm": {"ε1": -0.58, "ε2": 8.3}, "dip_in_reflectance": {"wavelength_nm": 560, "reflectance_percent": 33}, "interband_ε2": {"0.5 eV": 14, "0.75 eV": 21, "1 eV": 29, "1.25 eV": 26, "1.5 eV": 23, "2 eV": 7.8, "3 eV": 11, "5 eV": 13}, "plasmonic_quality_−ε1/ε2_at_633_nm": 0.07, "colour_CIELAB": {"L*": 66, "a*": 5, "b*": -5, "C*": 7}, "sunlight_absorbed_by_an_opaque_piece_percent": 49, "daylight_through_a_10_nm_film_percent": 44, "width_of_hyperbolic_range_eV": 0.0, "absorption_of_a_small_sphere_in_water_um2_per_um3": {"400 to 700 nm": 18, "700 to 1350 nm": 7.2}, "mean_interband_ε2_from_800_to_2500_nm": 24}, "ground_state": {"method": "r²SCAN", "program": "dft", "energy_above_hull_meV_per_atom": 39, "magnetic_order": "none"}, "notes_on_the_results": {"notes": ["The free electrons' plasma energy is 4.21 eV (4.0 across c and 4.6 along c). The plasmon is given for light polarised along c, where the crystal conducts best. That polarisation's ε₁ first rises through zero at 1.78 eV, but with an ε₂ of 7.5 that is too damped to count as a plasmon. The lowest zero that is sharp, or has little loss, is the plasmon at 11.48 eV.", "Up to 8 eV, the mean ε₂ of the transitions between bands has local peaks of 29 at 1.0 eV, 11 at 2.6 eV, 14 at 3.9 eV and 14 at 5.1 eV. For light polarised along c, the ε₂ of the transitions between bands is already over 1 at 0.3 eV, the lowest energy that is looked at, so no onset is given. A clear window, in which it stays under 1 just above the plasmon, is looked for only where the plasmon lies under 5 eV.", "At 633 nm, by axis, ε is −2.5 + 9.2i across c and 3.2 + 6.4i along c. Depending on the polarisation, it reflects 47% across c and 28% along c, a contrast of 19 points.", "Between 0.5 and 5 eV, a small sphere of it in water absorbs with its most prominent peak at 3.24 eV, where its cross-section for each volume is 28 μm² per μm³ and ε is 1.3 + 9.2i for the polarisation that absorbs most. By 5 eV that cross-section has risen further, to 36. The sphere's plasmon needs ε₁ near −3.5 and a small ε₂.", "From 0.66 eV to 1.37 eV, ε₁ is negative for one polarisation and positive for another, and that is the widest of several such stretches. But to count as hyperbolic it has to be larger in size than ε₂ in both, and no such range is 0.05 eV wide. Within that stretch it comes nearest at 0.82 eV, where ε is 9.8 + 29i across c and −9.3 + 25i along c."]}, "run_times": {"this_property": ["r²SCAN single point with independent-particle optics (3 atoms, 972 k-points, 486-point k-mesh for the optics, 54 bands, k·p interpolation between the k-points): 26 s on 4 vCPUs (AMD EPYC)."]}}